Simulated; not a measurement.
{"material": "amorphous Al₀.₉Ti₀.₁O₁.₅₅ on 4H-SiC", "family": "amorphous insulators on GaN and silicon carbide", "design": {"channel": "4H-SiC", "host": "Al", "guest": "Ti", "share": 0.1, "nitrogen": 0}, "what": "one cell of amorphous Al₀.₉Ti₀.₁O₁.₅₅", "formula": "Al44Ti5O76", "method": "Quenched from the melt with the learned potential PET-MAD, which also gave the vibrations, and relaxed with its cell in r²SCAN (our DFT code). The gap with vibrations is from one snapshot, so its difference from the gap at rest is noisy. A gap is at Γ. It passes over one filled level for every 20 anions, and up to as many empty ones that are spread over fewer than ten atoms. Our DFT code is version 0.2.0, and VASP is version 6.6.1, in our patched build r10. PET-MAD gives forces in two ways, as the gradient of its energy and by a quicker direct prediction, which needn't agree with it. This cell was quenched with the gradient, and the glasses in the method's own check against measurements with the direct forces. The optical permittivity is from r²SCAN in VASP.", "check_against_measurements": {"summary": "Barriers for holes were compared with 18 photoemission values from three groups, mostly of simple oxides on GaN. A change of insulator within one group's values was 0.63 eV off, against 1.03 eV for predicting no change, but among the metal oxides alone it was hardly better than predicting no change. Barriers for electrons failed the same check (1.6 eV off, no better than no change), and oxynitrides, the interface's own dipole and the other properties are unchecked.", "properties": {"barrier for holes": {"bar": "missed, with an error in a change of 0.63 eV, where 0.5 was allowed and predicting no change gives 1.03", "least_change_taken_as_resolved": "0.65 eV"}}, "failed": {"barrier for electrons": "an error in a change of 1.63 eV, against a bar of 0.50 and 1.60 for predicting no change"}}, "known_limit": "Against 12 measured cases on GaN and SiC, ten of this method's conduction edges were within about 0.8 eV, as often high as low. MgO's was about 3 eV too low, and that of an oxide of Al and Ti 1.5 eV too high. So a change in the barrier for electrons between insulators was no better than predicting none.", "caveats": ["By our own rule, a cell is partly crystallised if its cations' strongest Bragg peak is over half a perfect crystal's. Glassy ones have 0.15 to 0.4 of it, and some lie between.", "The hybrid's gaps of these glasses can miss those of real films by about 2 eV either way. Silica's is 9.9 eV against a measured 8.9 (Afanas'ev and Stesmans, 2000), and MgO's barriers on GaN are 2.3 eV for holes and 0.1 for electrons, against a measured 1.2 and 2.8 (Supardan and colleagues, 2019)."], "quench_ps": 14.1, "partly_crystallised": false, "density_g_cm3": 3.031, "optical_permittivity_zz": 2.851, "gap_ev": {"r2scan": 3.908, "hse06": 5.291, "dielectric_dependent_pbe0": 7.157, "dielectric_dependent_pbe0_with_vibrations": 7.023}, "cations": {"Al": {"anions_around": 4.545, "median_bond_angstrom": 1.812}, "Ti": {"anions_around": 5.2, "median_bond_angstrom": 1.985}}, "largest_force_left_ev_angstrom": 0.043, "structure_from_learned_potential": {"lattice_angstrom": [[11.306, 0.0, 0.0], [0.0, 11.306, 0.0], [0.0, 0.0, 11.306]], "sites_fractional": [["O", 0.0306, 0.9606, 0.3055], ["O", 0.4269, 0.9475, 0.4561], ["O", 0.9374, 0.0613, 0.6841], ["O", 0.4273, 0.5504, 0.6541], ["Al", 0.937, 0.21, 0.6224], ["Ti", 0.2679, 0.2251, 0.8965], ["Al", 0.1515, 0.6178, 0.1114], ["Al", 0.7363, 0.8258, 0.2229], ["O", 0.51, 0.4706, 0.3023], ["O", 0.8808, 0.3203, 0.2907], ["Al", 0.3627, 0.4714, 0.7739], ["Al", 0.6725, 0.1087, 0.6979], ["Ti", 0.7683, 0.4622, 0.0851], ["O", 0.6908, 0.484, 0.6996], ["O", 0.0989, 0.1933, 0.9045], ["O", 0.1942, 0.9711, 0.5801], ["O", 0.6209, 0.8551, 0.4871], ["Al", 0.2828, 0.7117, 0.3301], ["Al", 0.8412, 0.2314, 0.1649], ["Al", 0.3229, 0.3863, 0.1328], ["O", 0.2601, 0.3348, 0.0004], ["Al", 0.9473, 0.0007, 0.1013], ["Al", 0.5246, 0.3363, 0.9603], ["Al", 0.04, 0.4404, 0.6809], ["O", 0.2917, 0.073, 0.9614], ["Al", 0.8874, 0.6481, 0.1698], ["Al", 0.3592, 0.8077, 0.089], ["Al", 0.7216, 0.2818, 0.3485], ["O", 0.616, 0.6684, 0.8207], ["O", 0.142, 0.3243, 0.3428], ["O", 0.5907, 0.6057, 0.4961], ["O", 0.1053, 0.9728, 0.8294], ["O", 0.7434, 0.1479, 0.0629], ["Al", 0.9961, 0.3105, 0.3929], ["O", 0.7486, 0.3979, 0.4543], ["Ti", 0.4475, 0.0746, 0.0577], ["O", 0.6928, 0.1132, 0.8502], ["O", 0.6553, 0.553, 0.0002], ["Al", 0.5317, 0.944, 0.5781], ["Ti", 0.6368, 0.7228, 0.9866], ["O", 0.0918, 0.2582, 0.6381], ["O", 0.6585, 0.7216, 0.3225], ["O", 0.2089, 0.585, 0.3837], ["Al", 0.5209, 0.3243, 0.2392], ["Al", 0.5468, 0.6081, 0.342], ["Al", 0.8589, 0.9372, 0.6182], ["Al", 0.9887, 0.0856, 0.8362], ["O", 0.2853, 0.7057, 0.5465], ["Al", 0.2663, 0.2315, 0.3572], ["O", 0.0421, 0.7335, 0.4749], ["O", 0.0534, 0.4312, 0.833], ["O", 0.769, 0.7527, 0.6354], ["O", 0.705, 0.958, 0.6708], ["O", 0.8838, 0.7769, 0.2674], ["O", 0.537, 0.1018, 0.6098], ["O", 0.8751, 0.9388, 0.4587], ["O", 0.1088, 0.6565, 0.9743], ["O", 0.3115, 0.6091, 0.8222], ["Al", 0.1174, 0.8983, 0.6888], ["O", 0.5257, 0.1545, 0.1738], ["Al", 0.8446, 0.5047, 0.386], ["Al", 0.1901, 0.9575, 0.9595], ["Al", 0.2704, 0.9648, 0.4515], ["O", 0.4507, 0.2029, 0.9381], ["O", 0.1029, 0.9581, 0.0912], ["O", 0.2272, 0.8561, 0.3443], ["O", 0.7006, 0.857, 0.89], ["Al", 0.6624, 0.062, 0.1834], ["O", 0.8336, 0.6341, 0.4724], ["O", 0.0354, 0.6055, 0.2141], ["O", 0.7627, 0.2081, 0.6223], ["O", 0.689, 0.3298, 0.1966], ["O", 0.3055, 0.3226, 0.754], ["O", 0.9538, 0.1775, 0.4604], ["Al", 0.2321, 0.3133, 0.6124], ["O", 0.9553, 0.1272, 0.1918], ["O", 0.68, 0.3546, 0.9275], ["O", 0.997, 0.4693, 0.4087], ["Al", 0.772, 0.2288, 0.9272], ["Al", 0.1457, 0.6118, 0.53], ["O", 0.4736, 0.3893, 0.094], ["O", 0.277, 0.8273, 0.957], ["Al", 0.9258, 0.6993, 0.5917], ["O", 0.7612, 0.128, 0.3021], ["O", 0.7954, 0.5386, 0.2411], ["O", 0.8848, 0.3201, 0.0347], ["O", 0.5676, 0.2463, 0.3808], ["O", 0.6131, 0.9289, 0.2553], ["Al", 0.1173, 0.4903, 0.3015], ["Al", 0.7325, 0.9968, 0.9623], ["O", 0.4378, 0.7256, 0.3347], ["Al", 0.9981, 0.3194, 0.9144], ["Al", 0.6356, 0.5112, 0.8458], ["Al", 0.9129, 0.0674, 0.3511], ["Al", 0.4967, 0.2312, 0.5182], ["O", 0.4916, 0.443, 0.8528], ["O", 0.972, 0.8375, 0.6651], ["O", 0.9006, 0.0169, 0.9494], ["Al", 0.7013, 0.7185, 0.4878], ["Al", 0.5276, 0.8551, 0.3612], ["O", 0.3337, 0.2495, 0.5039], ["O", 0.5784, 0.9944, 0.0284], ["Al", 0.7486, 0.3646, 0.6098], ["O", 0.9068, 0.3719, 0.6245], ["O", 0.212, 0.7824, 0.7397], ["O", 0.8842, 0.551, 0.0411], ["O", 0.5612, 0.346, 0.5959], ["O", 0.4996, 0.7531, 0.0568], ["Al", 0.9756, 0.8345, 0.3797], ["Al", 0.1836, 0.9673, 0.2351], ["O", 0.3559, 0.2905, 0.2498], ["O", 0.795, 0.9514, 0.1343], ["O", 0.7538, 0.7312, 0.0981], ["Al", 0.5619, 0.4994, 0.6014], ["O", 0.8978, 0.2286, 0.8308], ["O", 0.2095, 0.4823, 0.1681], ["Al", 0.6603, 0.8037, 0.7446], ["Al", 0.2079, 0.7088, 0.8769], ["Ti", 0.362, 0.7122, 0.6793], ["O", 0.2369, 0.08, 0.3415], ["O", 0.2666, 0.7098, 0.1696], ["O", 0.4958, 0.828, 0.6852], ["O", 0.0251, 0.5937, 0.6429], ["O", 0.3424, 0.9534, 0.1495], ["O", 0.1877, 0.4634, 0.5994]]}, "structure_after_r2scan": {"lattice_angstrom": [[10.994, -0.076, 0.077], [-0.076, 11.519, 0.227], [0.077, 0.227, 11.437]], "sites_fractional": [["O", 0.0338, 0.9677, 0.3068], ["O", 0.4274, 0.9465, 0.4574], ["O", 0.9292, 0.0595, 0.6861], ["O", 0.4219, 0.5468, 0.6582], ["Al", 0.9379, 0.2058, 0.618], ["Ti", 0.2695, 0.2264, 0.901], ["Al", 0.1533, 0.6218, 0.1138], ["Al", 0.7341, 0.8257, 0.22], ["O", 0.5093, 0.4805, 0.3023], ["O", 0.8851, 0.3148, 0.2782], ["Al", 0.3568, 0.4725, 0.782], ["Al", 0.67, 0.1024, 0.6967], ["Ti", 0.7876, 0.4641, 0.0938], ["O", 0.6911, 0.4797, 0.6955], ["O", 0.0984, 0.1889, 0.9061], ["O", 0.1909, 0.971, 0.5752], ["O", 0.6218, 0.8533, 0.4853], ["Al", 0.2781, 0.7166, 0.3263], ["Al", 0.8477, 0.2297, 0.1564], ["Al", 0.3156, 0.3836, 0.1328], ["O", 0.2513, 0.3304, 0.0059], ["Al", 0.9468, 0.0017, 0.0957], ["Al", 0.5235, 0.3414, 0.966], ["Al", 0.0324, 0.4463, 0.6823], ["O", 0.2925, 0.0728, 0.9589], ["Al", 0.8922, 0.656, 0.1778], ["Al", 0.3659, 0.8112, 0.0871], ["Al", 0.7251, 0.2809, 0.3415], ["O", 0.6221, 0.6616, 0.822], ["O", 0.143, 0.3275, 0.3477], ["O", 0.5866, 0.6039, 0.4975], ["O", 0.1073, 0.9741, 0.8268], ["O", 0.7438, 0.1539, 0.0608], ["Al", 0.9903, 0.3142, 0.3896], ["O", 0.7552, 0.3906, 0.4497], ["Ti", 0.4468, 0.0748, 0.0573], ["O", 0.6875, 0.1022, 0.8476], ["O", 0.6744, 0.5445, 0.9961], ["Al", 0.5361, 0.9419, 0.5772], ["Ti", 0.6441, 0.7121, 0.9852], ["O", 0.0951, 0.2345, 0.6445], ["O", 0.661, 0.7222, 0.3249], ["O", 0.2118, 0.5872, 0.3866], ["Al", 0.52, 0.3411, 0.2437], ["Al", 0.5438, 0.6131, 0.3455], ["Al", 0.8593, 0.9366, 0.6172], ["Al", 0.9892, 0.0865, 0.8322], ["O", 0.28, 0.7027, 0.5524], ["Al", 0.2655, 0.231, 0.3621], ["O", 0.0413, 0.7368, 0.4746], ["O", 0.0513, 0.4276, 0.8301], ["O", 0.7669, 0.7529, 0.6346], ["O", 0.6993, 0.9547, 0.6676], ["O", 0.8867, 0.7847, 0.2672], ["O", 0.5344, 0.0987, 0.6066], ["O", 0.8762, 0.9411, 0.4598], ["O", 0.1097, 0.6647, 0.9789], ["O", 0.3053, 0.6089, 0.8234], ["Al", 0.1197, 0.9, 0.6911], ["O", 0.5217, 0.1462, 0.1722], ["Al", 0.8407, 0.5131, 0.3926], ["Al", 0.1911, 0.9566, 0.957], ["Al", 0.2685, 0.9652, 0.4477], ["O", 0.4498, 0.2103, 0.9433], ["O", 0.1033, 0.9551, 0.0903], ["O", 0.2266, 0.8587, 0.3431], ["O", 0.6993, 0.8498, 0.8882], ["Al", 0.6623, 0.0607, 0.1798], ["O", 0.8321, 0.6343, 0.4783], ["O", 0.0421, 0.6169, 0.2244], ["O", 0.7605, 0.2066, 0.6233], ["O", 0.685, 0.3357, 0.195], ["O", 0.3025, 0.3263, 0.7575], ["O", 0.9493, 0.1791, 0.4568], ["Al", 0.228, 0.31, 0.6168], ["O", 0.9595, 0.1244, 0.1815], ["O", 0.6767, 0.3487, 0.9128], ["O", 0.9928, 0.4683, 0.4052], ["Al", 0.7587, 0.2207, 0.9182], ["Al", 0.1437, 0.6102, 0.5293], ["O", 0.4711, 0.3945, 0.0955], ["O", 0.2844, 0.8319, 0.9554], ["Al", 0.9251, 0.7042, 0.5933], ["O", 0.7607, 0.1272, 0.2964], ["O", 0.7989, 0.5419, 0.2468], ["O", 0.893, 0.3308, 0.0364], ["O", 0.5664, 0.2506, 0.3795], ["O", 0.611, 0.9269, 0.2535], ["Al", 0.1211, 0.4932, 0.3055], ["Al", 0.7309, 0.9853, 0.9584], ["O", 0.4355, 0.7296, 0.3394], ["Al", 0.9985, 0.3138, 0.9136], ["Al", 0.6427, 0.5055, 0.844], ["Al", 0.9146, 0.0697, 0.3488], ["Al", 0.4967, 0.231, 0.5183], ["O", 0.4879, 0.4499, 0.861], ["O", 0.9728, 0.8378, 0.6664], ["O", 0.8996, 0.0124, 0.9456], ["Al", 0.6987, 0.7185, 0.4892], ["Al", 0.5243, 0.8576, 0.3642], ["O", 0.3314, 0.2491, 0.5071], ["O", 0.5775, 0.9924, 0.0269], ["Al", 0.745, 0.3599, 0.6068], ["O", 0.9096, 0.3664, 0.6226], ["O", 0.2177, 0.788, 0.7432], ["O", 0.9025, 0.5603, 0.0547], ["O", 0.561, 0.3452, 0.5928], ["O", 0.5048, 0.7469, 0.0548], ["Al", 0.9771, 0.8404, 0.3799], ["Al", 0.187, 0.9706, 0.2317], ["O", 0.3563, 0.295, 0.2536], ["O", 0.791, 0.9517, 0.1278], ["O", 0.7574, 0.7307, 0.1003], ["Al", 0.5573, 0.4959, 0.6034], ["O", 0.895, 0.2247, 0.8358], ["O", 0.2081, 0.4852, 0.1687], ["Al", 0.658, 0.7986, 0.7451], ["Al", 0.2131, 0.7153, 0.8805], ["Ti", 0.3603, 0.7082, 0.6804], ["O", 0.242, 0.0817, 0.3373], ["O", 0.2698, 0.7134, 0.1695], ["O", 0.4966, 0.8228, 0.6851], ["O", 0.0219, 0.596, 0.644], ["O", 0.3427, 0.9511, 0.1478], ["O", 0.1761, 0.4555, 0.5952]]}, "run_times": ["r²SCAN and HSE06 on the channel's crystal in our DFT code (8 atoms): 8 s on 16 vCPUs (Intel Xeon).", "melt and quench of the insulator on the channel with PET-MAD, 10 runs (292 atoms): 1,363 to 2,437 s each on 16 vCPUs (AMD EPYC).", "r²SCAN relaxation of the stack in our DFT code, 10 runs (388 atoms): 156 to 417 s each on 16 vCPUs (AMD EPYC, Intel Xeon).", "melt, quench and vibrations of the glass with PET-MAD, on its energy's gradient, 6 runs (125 atoms): 5,654 to 5,824 s each on 4 vCPUs (AMD EPYC).", "r²SCAN relaxation of the glass in our DFT code, 6 runs (125 atoms): 121 to 263 s each on 16 vCPUs (AMD EPYC, Intel Xeon).", "levels of the glass in our DFT code, once with HSE06 and twice with dielectric-dependent PBE0, 6 runs (125 atoms): 168 to 220 s each on 16 vCPUs (AMD EPYC)."]}